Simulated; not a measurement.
{"step": "cyclo[C(CH3)CH2CH2CH2CH2]* → cyclo[C(CH3)CH2CH2CH2CH]* + H*", "face": "D0₂₃-ZrAl₃(110)", "about": "Part of a network of reactions for the thermal atomic layer deposition of ZrAl3 on itself. The slab was cut from the crystal at rev-vdW-DF2's lattice (a = 4.007, c = 17.296 Å), and is 8.6 Å thick, with its lowest 57% of atoms held and Al outermost. In rev-vdW-DF2 it had the lowest surface energy of 26 endings of 5 low-index faces that aren't polar, each in its smallest cell, at chemical potentials midway between those of the film's equilibria with its two neighbouring solids. In rev-vdW-DF2's tests of this slab with Cl, CO and an adatom, a finer k-mesh than the energies' moved an energy of adsorption by up to 0.03 eV (1.9%), a wider cell (where the site was the same) by 0.01 eV (0.7%), and more held layers by 0.05 eV (3.6%), where the percentages are of those energies' mean size. The film is taken to be this form of the crystal, though it may grow in another, or be amorphous.", "method": "Plane-wave PAW DFT in our DFT code. rev-vdW-DF2 made the structures and vibrations, from starts that learned potentials proposed, and r²SCAN+rVV10, optB88-vdW and RPBE are single points on those structures. optB88-vdW is close kin to rev-vdW-DF2, so their agreement shows little, and RPBE has no dispersion, so it binds large fragments too weakly. A star marks what is adsorbed. Each fragment is alone in its cell on a clean face, where a film that grows is crowded and rough. Energies are electronic, with no zero-point energy unless they say so. The slab is Al66Zr18, with its lowest 48 atoms held, in a cell of 1.47 nm² by 27.5 Å, with a dipole correction. Its k-mesh is 2×2 shifted for structures and 3×3 shifted for energies, which are extrapolated from a Gaussian smearing of 0.2 eV. Each energy had a search for lower electronic states. rev-vdW-DF2's also tested for a magnet, and the other methods have spin only where it found one. Wavenumbers are with the slab held still, so by the reduced mass the stretch of a bond to one of its atoms is too low, by up to about half where that atom is much the lighter. Reactants and products are each at their lowest found, and apart, from runs that aren't among those timed here. Atoms count as bonded within 1.22 times the sum of their covalent radii plus 0.1 Å, and hollows of different stacking aren't told apart.", "search": "The learned potential PET-MAD began 18 scans and 40 guesses with the bonds half made, and refined the lowest, which it also tried at 24 other places. Another learned potential climbed from 32 copies of the lowest tops. DFT tried 3 of the lowest paths, and a lower one may exist. Moves between sites and conformers are taken to be faster than the step. One calculator jumped between all these structures, which is the likely cause of any warning on its trajectory's energy.", "known_errors": ["Against 15 barriers of small molecules on Ru, Rh, Ir and NiAl, derived from measurements (three are those of functionals that match molecular beams, one of them RPBE), the mean absolute error was 0.41 eV (46% of the mean size) in rev-vdW-DF2, 0.50 (55%) in r²SCAN+rVV10, 0.35 (39%) in optB88-vdW and 0.16 (18%) in RPBE. On average rev-vdW-DF2 put the 7 from the gas 0.56 eV (77%) too low, the 5 splittings on the surface 0.29 eV (31%) too low and the 3 recombinations 0.28 eV (22%) too high. In rev-vdW-DF2, 29 differences between them of over 0.2 eV (0.87 on average) were 58% off, and 86% had the right sign. So rev-vdW-DF2 missed our pass mark (0.2 eV and 25%, with differences under 50% off and 85% right in sign). RPBE met it. Trends between faces are barely tested. No measured case had a halogen, a precursor or a large ligand, or was on Mo or a silicide.", "A random 162 steps were searched again on PET-MAD alone, about three times as hard and from another seed. In rev-vdW-DF2 its top was over 0.1 eV lower (about 14% of a typical barrier) in 24, and that much higher in 11. Only 10 of the lower ones were converged saddles that lead to the products, and those were at most 0.5 eV lower.", "As a test of the program alone, VASP made r²SCAN+rVV10 single points on the same structures for 1099 steps of smaller fragments without spin. Its barriers differed from our DFT code's by a mean 0.004 eV (0.6% of their mean size), and by at most 0.03."], "outcome": "The top is a saddle that was converged on DFT's forces, with a negative curvature along its mode. DFT relaxations from its two sides gave the structures before and after it. Those could stop at 0.05 eV/Å, so either may be a shelf and no true minimum.", "top_above_the_reactants_eV": {"rev-vdW-DF2": 1.06, "r²SCAN+rVV10": 1.08, "optB88-vdW": 1.14, "RPBE": 1.13, "range": "0.08 eV, 7% of their mean size (0.08 eV without RPBE)"}, "reaction_energy_eV": {"rev-vdW-DF2": 0.05, "r²SCAN+rVV10": 0.08, "optB88-vdW": 0.03, "RPBE": 0.17, "range": "0.14 eV, of values near zero (0.05 eV without RPBE)", "signs": "too near zero to tell"}, "rates": {"about": "By transition-state theory, at kT/h over the highest in free energy of the top and the two sides, with no tunnelling, diffusion or count of equivalent paths. Where two fragments meet, a constant is per site, and is to be multiplied by both coverages. The adsorbate's atoms vibrate harmonically on a rigid slab, with imaginary modes and those under 50 cm⁻¹ raised to that, which understates the entropy of what is loosely bound.", "°C": [200, 300, 400], "forward": {"rev-vdW-DF2_zero_point_change_to_the_top_eV": -0.17, "rev-vdW-DF2_prefactor_over_the_top_at_300_°C_per_s": "6.3e+12", "log10_rate_constant_per_s": {"rev-vdW-DF2": [3.2, 5.0, 6.2], "r²SCAN+rVV10": [3.1, 4.8, 6.1], "optB88-vdW": [2.4, 4.3, 5.6], "RPBE": [2.5, 4.4, 5.7], "range": [0.8, 0.7, 0.6], "range_without_RPBE": [0.8, 0.7, 0.6]}}, "backward": {"rev-vdW-DF2_zero_point_change_to_the_top_eV": -0.02, "rev-vdW-DF2_prefactor_over_the_top_at_300_°C_per_s": "2.7e+13", "log10_rate_constant_per_s": {"rev-vdW-DF2": [2.8, 4.7, 6.0], "r²SCAN+rVV10": [3.0, 4.9, 6.2], "optB88-vdW": [1.8, 3.9, 5.3], "RPBE": [3.3, 5.1, 6.4], "range": [1.5, 1.2, 1.1], "range_without_RPBE": [1.2, 1.0, 0.9]}}}, "in_rev-vdW-DF2": {"apart": {"cyclo[C(CH3)CH2CH2CH2CH2]*": "C to 1 Al", "cyclo[C(CH3)CH2CH2CH2CH]*": "C to 1 Al (×2)", "H*": "H to 2 Al"}, "along_the_path": {"before": {"eV_against_the_top_on_the_structures_mesh": -0.91, "parting_C6–H7_Å": 1.11, "bonded": "C to 1 Al"}, "top": {"eV_against_the_top_on_the_structures_mesh": 0.0, "parting_C6–H7_Å": 1.61, "bonded": "C to 1 Al (×2); H to 1 Al and 1 Zr"}, "after": {"eV_against_the_top_on_the_structures_mesh": -0.63, "parting_C6–H7_Å": 2.86, "bonded": "H to 2 Al and 1 Zr"}}, "at_the_top": {"bonds_to_the_slab_Å": {"C5–Al(s)": [2.19], "C6–Al(s)": [2.5], "H7–Al(s)": [1.92], "H7–Zr(s)": [2.19]}, "own_bonds_Å": {"C1–C5": 1.52, "C5–C6": 1.43, "C6–C9": 1.51, "C9–C12": 1.54, "C5–C15": 1.53, "C12–C15": 1.54}, "bader_charge_e": -0.85, "bader_charges_e": {"C1": 0.02, "C5": -0.38, "C6": -0.09, "C9": 0.04, "C12": 0.03, "C15": 0.04}, "work_function_eV": {"clean": 4.21, "with_it": 3.65}, "d_band_centre_of_the_bonded_atoms_when_clean_eV": 1.24, "largest_move_of_a_slab_atom_Å": 0.21, "wavenumbers_cm-1": "808i 34 52 62 142 169 182 211 266 293 346 451 559 570 727 788 824 860 893 920 962 983 1006 1017 1059 1091 1126 1141 1174 1203 1227 1255 1264 1289 1349 1382 1415 1424 1430 1437 1449 2841 2884 2890 2905 2939 2944 2958 2972 2995 3027", "structure_Å": "C1 0.00 0.00 2.80; H2 1.02 -0.33 2.55; H3 -0.17 0.99 2.35; H4 -0.04 0.13 3.90; C5 -1.05 -1.01 2.37; C6 -2.41 -0.60 2.19; H7 -2.87 -0.85 0.66; H8 -2.67 0.46 2.11; C9 -3.36 -1.57 2.87; H10 -3.63 -1.11 3.84; H11 -4.29 -1.74 2.32; C12 -2.50 -2.83 3.08; H13 -2.80 -3.39 3.98; H14 -2.64 -3.53 2.24; C15 -1.05 -2.34 3.13; H16 -0.75 -2.14 4.17; H17 -0.34 -3.08 2.73; Al(s) -1.04 -1.21 0.18; Zr(s) -3.54 -0.72 -1.43"}}, "run_times": ["a search for a fragment's poses with the learned potential PET-MAD (101 atoms): 750 s on 16 vCPUs (AMD EPYC).", "a search for a step's saddles with the learned potential PET-MAD (101 atoms): 647 s on 16 vCPUs (AMD EPYC).", "rev-vdW-DF2 search for a saddle and its ends in our DFT code, with the learned potential PET-MAD choosing the steps, 2 runs (101 atoms): 532 to 1,268 s each on 16 vCPUs (AMD EPYC, Intel Xeon).", "rev-vdW-DF2 relaxation of a slab in our DFT code (84 atoms): 34 s on 16 vCPUs (Intel Xeon).", "rev-vdW-DF2 single point on a slab in our DFT code, with a search for lower electronic states, 3 runs (84 to 101 atoms): 20 to 343 s each on 16 vCPUs (AMD EPYC).", "r²SCAN+rVV10 single point on a slab in our DFT code, with a search for lower electronic states, 2 runs (84 to 101 atoms): 112 to 301 s each on 16 vCPUs (AMD EPYC, Intel Xeon).", "optB88-vdW single point on a slab in our DFT code, with a search for lower electronic states, 2 runs (84 to 101 atoms): 71 to 78 s each on 16 vCPUs (AMD EPYC).", "RPBE single point on a slab in our DFT code, with a search for lower electronic states, 2 runs (84 to 101 atoms): 30 to 33 s each on 16 vCPUs (AMD EPYC).", "searches for saddles and their ends with a learned potential, and not DFT (101 atoms): 20 s on one shared H100.", "rev-vdW-DF2 force constants of an adsorbate by finite differences in our DFT code, 3 runs (101 atoms): 486 to 761 s each on 16 vCPUs (AMD EPYC, Intel Xeon)."]}